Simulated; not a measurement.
{"formula": "C13H23BN2", "space_group": "P2_1", "property": "effective masses", "method": {"name": "r²SCAN+rVV10 without spin–orbit coupling or phonons, as the bare bands' conductivity masses, averaged over each edge's carriers at 300 K", "program": "The DFT code and BoltzTraP2 26.3.1"}, "notes": ["A carrier's mass is the harmonic mean over directions.", "The distance to the next band is the least at one k-point, among the states within 0.1 eV of the edge.", "A density-of-states mass gives the effective density of states at 300 K, and can lie under the conductivity mass where a band isn't parabolic.", "Values are capped at 50 mₑ. A heavier mass is only rough, and the interpolation's noise can make it far too light.", "Coordinates of k are in the reciprocal axes of the conventional cell.", "The remaining notes are on the crystal's structure and ground state.", "In a crystal of molecules, the gap in r²SCAN+rVV10 was typically 35 to 45% narrower than by G₀W₀ in our tests."], "values": {"electron_mass_mₑ": 8.1, "electron_masses_by_direction_mₑ": {"along b": 4.0, "at 16° from the normal to the ab plane": 12, "at 16° from a": 27}, "electron_density_of_states_mass_mₑ": 5.1, "effective_density_of_conduction_states_at_300_K_per_cm3": 2.9e+20, "conduction_bottom_at": "zone-boundary point k = (0.5, 0, −0.5)", "distance_to_the_next_conduction_band_eV": 0.13, "hole_mass_mₑ": 13, "hole_masses_by_direction_mₑ": {"along b": 8.1, "at 4° from a": 11, "at 4° from the normal to the ab plane": "over 50"}, "hole_density_of_states_mass_mₑ": 8.7, "effective_density_of_valence_states_at_300_K_per_cm3": 6.4e+20, "valence_top_at": "zone-boundary point k = (0.5, 0, 0)", "distance_to_the_next_valence_band_eV": 0.0}, "structure": {"cell": {"a": 9.077, "b": 6.896, "c": 9.414, "beta": 101.15}, "sites": [["C", "2a", 0.0039, 0, 0.4308], ["C", "2a", 0.0826, 0.4557, 0.3619], ["C", "2a", 0.1242, 0.9985, 0.5409], ["C", "2a", 0.165, 0.951, 0.808], ["C", "2a", 0.1591, 0.5649, 0.1072], ["C", "2a", 0.2118, 0.468, 0.9788], ["C", "2a", 0.2509, 0.7516, 0.1551], ["C", "2a", 0.2716, 0.4672, 0.5944], ["C", "2a", 0.3513, 0.7374, 0.3051], ["C", "2a", 0.3576, 0.3637, 0.2831], ["C", "2a", 0.374, 0.3961, 0.016], ["C", "2a", 0.4045, 0.2681, 0.1507], ["C", "2a", 0.4481, 0.5539, 0.326], ["H", "2a", -0.0035, 0.0189, 0.316], ["H", "2a", 0.0422, 0.6081, 0.0674], ["H", "2a", 0.1056, 0.8665, 0.8764], ["H", "2a", 0.1146, 0.2515, 0.1871], ["H", "2a", 0.136, 0.3461, 0.9425], ["H", "2a", 0.1757, 0.8761, 0.1546], ["H", "2a", 0.2013, 0.5691, 0.8873], ["H", "2a", 0.2423, 0.0143, 0.5416], ["H", "2a", 0.1941, 0.0919, 0.8582], ["H", "2a", 0.2677, 0.8763, 0.7961], ["H", "2a", 0.2659, 0.4083, 0.7005], ["H", "2a", 0.2792, 0.7391, 0.3859], ["H", "2a", 0.321, 0.6122, 0.608], ["H", "2a", 0.3219, 0.7877, 0.0765], ["H", "2a", 0.3415, 0.3748, 0.5421], ["H", "2a", 0.3432, 0.1313, 0.1278], ["H", "2a", 0.3872, 0.258, 0.3715], ["H", "2a", 0.4037, 0.3177, 0.924], ["H", "2a", 0.4217, 0.8675, 0.3256], ["H", "2a", 0.4495, 0.5217, 0.0322], ["H", "2a", 0.4634, 0.0688, 0.7382], ["H", "2a", 0.4756, 0.7295, 0.8256], ["H", "2a", 0.5068, 0.5473, 0.4393], ["B", "2a", 0.1768, 0.4029, 0.2381], ["N", "2a", 0.0695, 0.9719, 0.6663], ["N", "2a", 0.121, 0.4742, 0.508]], "relaxed_in": "r²SCAN+rVV10", "starting_structure": "a measured one from the Crystallography Open Database"}, "ground_state": {"method": "r²SCAN+rVV10", "program": "dft", "energy_above_hull_meV_per_atom": 170, "magnetic_order": "none"}, "notes_on_the_results": {"notes": ["Holes, whose edge lies at the zone-boundary point k = (0.5, 0, 0): 8.05 mₑ along b, 11.2 at 4° from a and 66 at 4° from the normal to the ab plane, with a harmonic mean of 13.1. Their density-of-states mass, with all bands and valleys, is 8.69 mₑ. At the edge's own wavevector, the next band lies 0.12 eV lower. Among the states within 0.1 eV of the edge, that vertical distance falls to zero.", "The remaining notes are on the crystal's structure and ground state.", "Its volume ends 6% smaller than in the measured structure from which it began. The calculation leaves out thermal and zero-point expansion."], "on_the_method": {"known_error": "We have no test on crystals of molecules or on bands as narrow as its electrons' and holes', whose masses depend strongly on the functional, and whose real carriers often hop as small polarons."}}, "run_times": {"this_property": ["r²SCAN+rVV10 single point with band energies, 4 runs (78 atoms, 18 k-points): from 20 s (bands at 32 k-points) to 5.0 min (bands at 320 k-points) on 16 vCPUs, summing to 10 min.", "BoltzTraP2, band interpolation and Boltzmann transport (78 atoms, 7 bands, 208 irreducible k-points): 2 s on 4 vCPUs (AMD EPYC).", "Together these used 2.7 vCPU-hours."]}}